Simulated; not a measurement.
{"formula": "Bi2CuPtO6", "space_group": "P2_1/c", "property": "refractive index and optical absorption", "method": {"name": "r²SCAN by independent particles, moved to HSE06's gap, without excitons, local fields, phonons or spin–orbit coupling", "program": "dft", "known_error": "We have no test on magnets, and in our tests on 54 other crystals with direct gaps over 1.2 eV, it missed the refractive index measured below the gap by 3% on average."}, "notes": ["Spin–orbit coupling, which is left out, narrows the band gap by an estimated 0.06 eV, and may move the onsets by as much.", "The onsets share the error of HSE06's gap. In our tests on nine magnetic oxides of copper, HSE06's gap was always wider than the measured one, by 1.4 eV on average.", "The remaining notes are on the crystal's structure and ground state.", "r²SCAN binds monovalent Cu in oxides too weakly against divalent Cu and the metal, by about 0.1 eV for each Cu atom in our test against measurement. So it makes Cu₂O unstable against CuO and Cu, though the real one is stable.", "r²SCAN can choose the wrong magnetic order, or give one to a crystal that really has none."], "caution": "Some of these results are doubtful; see the notes after them.", "values": {"refractive_index_at_long_wavelengths": 2.67, "electronic_permittivity": 7.11, "refractive_index_at_589_nm": 3.26, "refractive_index_at_589_nm_by_polarisation": {"nearly perpendicular to the ab plane": 2.78, "at 13° from b": 3.42, "at 13° from a": 3.53}, "birefringence_at_long_wavelengths": 0.342, "birefringence_at_589_nm": 0.747, "abbe_number": null, "onset_of_direct_absorption_at_1_per_μm_eV": 2.05, "onset_above_band_gap_eV": 0.04, "onset_of_direct_absorption_at_10_per_μm_eV": 2.32, "direct_absorption_at_589_nm_per_μm": 4.4, "efficiency_of_an_ideal_solar_cell_0.5_μm_thick_by_direct_absorption_percent": 21.5}, "structure": {"cell": {"a": 5.441, "b": 5.394, "c": 10.367, "beta": 120.7}, "sites": [["Bi", "4e", 0.2164, 0.0525, 0.7127], ["Cu", "2a", 0, 0, 0], ["Pt", "2d", 0.5, 0, 0.5], ["O", "4e", 0.1812, 0.6901, 0.0011], ["O", "4e", 0.1975, 0.0589, 0.2837], ["O", "4e", 0.347, 0.2175, 0.071]], "relaxed_in": "r²SCAN", "starting_structure": "a calculated one from the Alexandria database"}, "ground_state": {"method": "r²SCAN", "program": "dft", "energy_above_hull_meV_per_atom": 72, "magnetic_order": "antiferromagnetic"}, "notes_on_the_results": {"notes": ["Every transition is moved up by 1.40 eV, which makes the least direct gap 2.01 eV, as in HSE06. That is also its band gap.", "The transition across r²SCAN's least direct gap is forbidden or nearly so: its Kane energy 2|p|²/m is under 0.01 eV. The first transition at that point whose mean Kane energy is 1 eV or more lies 2.08 eV higher.", "The polarisations' onsets lie close together: their spread, from where one reaches 1 per μm to where all do, is 0.06 eV.", "Up to 9 eV, the mean ε₂, smoothed by 0.1 eV, has peaks of 3.8 at 2.7 eV, 7.5 at 5.6 eV and 7.4 at 7.7 eV.", "Light of 589 nm lies above the direct gap, so the index there is the real part of a complex one, which we haven't tested and which can change fast with the wavelength. The mean index rises by 0.0154 from 656 to 486 nm, for an Abbe number of 147.0, which doesn't count, since the crystal absorbs at or near those wavelengths.", "Sunlight (AM1.5G) offers 14.4 mA/cm² above the band gap of 2.01 eV, of which a film 500 nm thick on a mirror, with no reflection at its front, absorbs 13.7. With only the radiative loss of a perfect absorber with that gap, a film's efficiency would be 21.5%. That is as uncertain as the absorption near the edge.", "The shift exceeds the gap that it corrects, so the strength of the absorption near the edge is uncertain. Where that absorption is strong, the index is uncertain too, even at long wavelengths. In a magnet one shift for all transitions is crude, and those within an ion's own shell, which colour many such crystals, are missing. If p, d or f levels of Bi and Pt form a band edge, spin–orbit coupling mixes them, which can brighten a weak or forbidden transition, though not one that parity forbids.", "The remaining notes are on the crystal's structure and ground state.", "The ground state's band edges weren't searched for again with spin–orbit coupling, so its gap with that may be too wide.", "Without a U, the gap in r²SCAN of a compound with moments on an open d shell can be several times too narrow."]}, "run_times": {"this_property": ["HSE06 single point with band energies (40 atoms, 18 k-points, bands at 6 k-points, spin-polarised): 1.8 min on 32 vCPUs (AMD EPYC).", "r²SCAN single point with independent-particle optics (40 atoms, 80 k-points, 20-point k-mesh for the optics, 341 bands, k·p interpolation between the k-points, spin-polarised): 2.5 min on 16 vCPUs (AMD EPYC).", "r²SCAN single point with independent-particle optics (40 atoms, 80 k-points, 1 k-point for the optics, 71 empty bands, spin-polarised): 1.7 min on 16 vCPUs (AMD EPYC).", "Together these used 2.1 vCPU-hours."]}}